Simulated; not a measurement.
{"formula": "KNpSnBr6", "space_group": "P-31c", "property": "orbital make-up of the electronic states", "method": {"name": "r²SCAN+U (U = 1 eV on Np), with Löwdin's projections of the states", "program": "dft", "known_error": "We haven't tested it with a U on an f shell, and without a U another choice of orbitals often changes a share by 10 to 60% of itself, and typically moves a centre by 0.1 eV, or by 0.3 for an early metal's d and 0.7 for a metal's p."}, "notes": ["The DFT code projects the states on free atoms' orbitals, made orthogonal by Löwdin's method, and our own script averages over energy, so counts and shares are approximate.", "A shell's centre is the mean energy of the middle 80% of its filled states, over all its element's atoms, and its marks are the means around their 10% and 90% points. Its count includes its share of the bonds, so a formally empty shell has one too.", "Energies are from the valence-band top, and states are counted down to −12 eV, or −17 for K 3p, Np 6d, Sn 5s, Sn 5p and Br 4p. A shell may have gaps between its marks, so its centre is a mean and needn't be a level. Weight in a distant band can pull a mark far out, and the centre too.", "The U lowers the filled states of the shell that it acts on and raises the empty ones, so these figures depend on its size.", "In reality the 5f states of Np are much changed by spin–orbit coupling and by correlation, which are left out, so their figures are only a rough guide.", "The shares of the highest filled and the lowest empty state are means over any states that are degenerate with them. Those within 0.3 eV can differ, since a flatter band nearby can outweigh that state.", "The rest of the states lies in shells that aren't named, such as most elements' outer s, or in no orbital, as between the atoms. Most metals' empty p shells aren't projected on, so their neighbours' counts and shares take in part of that weight.", "The d shell of Np is wide enough to take in part of the neighbours' states, so its weight in the filled states can be too high.", "These states are calculated without spin–orbit coupling, which would split Br 4p and Sn 5p.", "The remaining notes are on the crystal's structure and ground state.", "The ground state's moments on neptunium are the spins alone, without the orbital moments that spin–orbit coupling brings. The real moments on neptunium, and their order, may be quite different, or they may vanish.", "r²SCAN+U can choose the wrong magnetic order, or give one to a crystal that really has none."], "caution": "The crystal's structure or ground state is in some doubt; see the notes after the results.", "structure": {"cell": {"a": 7.607, "c": 14.04}, "sites": [["K", "2b", 0, 0, 0], ["Np", "2c", "1/3", "2/3", 0.25], ["Sn", "2d", "2/3", "1/3", 0.25], ["Br", "12i", 0.0075, 0.3679, 0.1305]], "relaxed_in": "r²SCAN+U (U = 1 eV on Np)", "starting_structure": "a calculated one from the Alexandria database"}, "values": {"filled_shells": {"K 3p": {"electrons_per_atom": 6.0, "centre_eV": -13.24, "lower_mark_eV": -13.3, "upper_mark_eV": -13.2}, "Np 6d": {"electrons_per_atom": 1.7, "centre_eV": null, "lower_mark_eV": null, "upper_mark_eV": -1.9}, "Np 5f": {"electrons_per_atom": 4.2, "centre_eV": -0.32, "lower_mark_eV": -1.8, "upper_mark_eV": 0.0}, "Sn 5s": {"electrons_per_atom": 2.0, "centre_eV": -5.1, "lower_mark_eV": -6.9, "upper_mark_eV": -0.6}, "Sn 5p": {"electrons_per_atom": 1.4, "centre_eV": null, "lower_mark_eV": null, "upper_mark_eV": -2.8}, "Br 4p": {"electrons_per_atom": 5.4, "centre_eV": -2.46, "lower_mark_eV": -3.5, "upper_mark_eV": -1.5}}, "shares_within_0.3_eV_of_the_valence_band_top_percent": {"Np 5f": 85, "Br 4p": 14, "Sn 5s": 1, "the rest": 1}, "shares_within_0.3_eV_of_the_conduction_band_bottom_percent": {"Np 5f": 95, "Br 4p": 3, "the rest": 1}, "shares_of_the_highest_filled_state_percent": {"Np 5f": 82, "Br 4p": 17, "the rest": 1}, "shares_of_the_lowest_empty_state_percent": {"Np 5f": 95, "Br 4p": 2, "Sn 5p": 2, "the rest": 1}, "other_spins_edge_below_the_valence_band_top_eV": 0.58, "other_spins_edge_above_the_conduction_band_bottom_eV": 0.63, "top_and_bottom_have_opposite_spins": false}, "ground_state": {"method": "r²SCAN+U", "program": "dft", "energy_above_hull_meV_per_atom": 29, "magnetic_order": "ferromagnetic", "kind_of_order_is_decided_in_this_method": false}, "notes_on_the_results": {"notes": ["Part of Np 6d lies far down, among the s bands, which pull its lower mark down to −14.7 eV, and can pull its centre too, which comes out at −4.48 eV, so neither is given as a value.", "Part of Sn 5p lies far down, among the s bands, which pull its lower mark down to −13.6 eV, and can pull its centre too, which comes out at −4.28 eV, so neither is given as a value.", "The highest energy at which K 3p holds most of the states is −13.21 eV, and the next band begins 6.55 eV above that.", "The remaining notes are on the crystal's structure and ground state.", "The magnetic order is undecided, since the lowest states are too close to rank with confidence. The spins lie 7.6 Å or more apart and hardly couple, so they would be paramagnetic at all but the lowest temperatures.", "The electrons with a U may settle in several states, and this is the lowest that a search found in this cell."]}, "run_times": {"this_property": ["r²SCAN+U single point with density of states (18 atoms, 48 k-points, 324-point k-mesh for the density of states, spin-polarised): 87 s on 16 vCPUs (Intel Xeon)."]}}